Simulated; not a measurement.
{"material": "Ru in Cu", "family": "solutes and stacking faults in copper", "design": {"metal": "Cu", "solute": "Ru"}, "subject": "A solute's effect on the intrinsic stacking fault of an fcc metal", "method": "The DFT code: r²SCAN with PAW at 420 eV and Gaussian smearing of 0.2 eV, extrapolated to none. Periodic stacks of six close-packed layers of four atoms, with and without an intrinsic fault, have their atoms relaxed in a fixed cell, on a mesh of 15×15×5 k-points, or 17×17×6 in Cu. A solute's volume comes from the stress in a cube of 108 atoms, which the learned potential PET-OMat relaxes first. It has 6×6×6 k-points, or 3×3×3 where a solute off centre leaves too little symmetry, which moved three solutes' volumes by 0.3 to 0.8 Å³. Solutes from Ti to Co, Nb to Ru and Ta to Os are given a starting spin. If PET-OMat finds that a rattle lowers any stack with the solute, all four start from its rattled minima. Those stacks, and the ones with spin in Ag or Au, have 11×11×4 k-points, or 13×13×5 in Cu. Those with Fe or Co have 9×9×3, which moved their unrelaxed slopes by under 0.2 mJ/m². They are also relaxed from four random fillings of that atom's d shell, and the lowest state counts.", "check_against_measurements": {"summary": "Six pure metals' faults were compared with the medians of electron microscopy's values (among them Cockayne 1971, Stobbs 1971, Jenkins 1972, Carter 1977, Mills 1989 and Balk 2001), and the ratio between two of them was about 30% off. Five solutes' slopes were 1.6 mJ/m² off for each at.%, against 2.7 for predicting no change: Sn in Ag (Ruff 1967), and in Cu, where ours were all steeper, Al (Carter 1977 and others), Mn (Phil. Mag. A 56, 161, 1987), Zn (Howie 1961) and Ge (J. Phys. Soc. Japan 18 Suppl. II, 118, 1963), the last two being single alloys of 8 to 10 at.% that we set against other studies' pure Cu. A sixth, Mg in Al (Kritzinger 1967), whose measured change is within its own error, was missed by 36. Those slopes took the pure metal as the zero. After tests in thicker stacks the third layer replaced it, and the same five are then 0.95 mJ/m² off, which is no fresh test. Differences between solutes were tested only within Cu, while nothing checks a solute in Au or the added volume.", "properties": {"slope of the stacking-fault energy": {"bar": "missed, with an error of 1.6 mJ/m² on five solutes in Cu and Ag, which is just at the bar and beats the 2.7 of predicting no change, though counting an imprecise measurement in Al would make both about 15, and the slope's zero has since been changed", "least_change_taken_as_resolved": "2.4 mJ/m² per at.%"}}}, "limits": "All is at 0 K. The solute takes the place of a metal atom and lies at random, so it doesn't gather at the fault, and whether it would dissolve or precipitate isn't tested. Each solute has six images of itself two bond lengths away in its layer, with their spins parallel. The third layer is the slope's zero, which leaves out whatever the solute does from afar, as by swelling the lattice. For six solutes in Cu, five of them picked since their third layer lay far from the pure metal's value, stacks of twelve layers gave slopes within 1.0 mJ/m² of these with their own farthest layer as the zero, and within 2.6 with the pure metal as the zero. All four slopes that were checked in Cu were 0.4 to 1.2 mJ/m² too negative, so the sign of a slope smaller than that is unsure. Lower states are sought only in the stacks with Fe or Co, from four other starts, which may miss one. Any other cell with spin starts from one state.", "values": [{"property": "volume that one dissolved atom adds", "value": 3.059, "unit": "Å³"}, {"property": "stacking-fault energy of the pure metal", "value": 51.074, "unit": "mJ/m²"}, {"property": "slope of the stacking-fault energy", "value": 1.537, "unit": "mJ/m² per at.%"}], "report": "Cu is fcc here, with a = 3.577 Å and a bulk modulus of 163 GPa.\nIn the grain, Ru (in place of one Cu, 12 neighbours at 2.55 Å and the next at 3.58) changes the volume by +3.06 Å³, or +27% of one Cu atom's. The learned potential PET-OMat relaxed that cell, and r²SCAN's forces on it were too small to ask for a further step.\nAt 0 K, the intrinsic stacking fault of pure Cu costs 51.1 mJ/m². With Ru as a quarter of the first, second or third layer from the fault, it costs 77.5, 81.7 or 70.0. In so thin a stack the solute's images can shift all three alike, so the third is taken as the zero. A random solution has the first two's differences from it on both sides of the fault, so each at.% changes the fault's energy by +1.54 mJ/m².\nRu started with a spin, and keeps 0.0 µB with no fault, and 0.0, 0.0 and 0.0 µB with one.", "cells": [{"cell": "clean grain", "dft_version": "0.2.0", "k_mesh": [6, 6, 6], "energy_eV": -716173.368090774, "stress_GPa": [[-0.0239, 0.0, -0.0], [0.0, -0.0239, -0.0], [-0.0, -0.0, -0.0239]], "total_site_moment_bohr_magnetons": 0.0, "start_made_by": "the ideal lattice", "start_angstrom": {"symbols": ["Cu", "Cu", "Cu", "Cu", "Cu", "Cu", "Cu", "Cu", "Cu", "Cu", "Cu", "Cu", "Cu", "Cu", "Cu", "Cu", "Cu", "Cu", "Cu", "Cu", "Cu", "Cu", "Cu", "Cu", "Cu", "Cu", "Cu", "Cu", "Cu", "Cu", "Cu", "Cu", "Cu", "Cu", "Cu", "Cu", "Cu", "Cu", "Cu", "Cu", "Cu", "Cu", "Cu", "Cu", "Cu", "Cu", "Cu", "Cu", "Cu", "Cu", "Cu", "Cu", "Cu", "Cu", "Cu", "Cu", "Cu", "Cu", "Cu", "Cu", "Cu", "Cu", "Cu", "Cu", "Cu", "Cu", "Cu", "Cu", "Cu", "Cu", "Cu", "Cu", "Cu", "Cu", "Cu", "Cu", "Cu", "Cu", "Cu", "Cu", "Cu", "Cu", "Cu", "Cu", "Cu", "Cu", "Cu", "Cu", "Cu", "Cu", "Cu", "Cu", "Cu", "Cu", "Cu", "Cu", "Cu", "Cu", "Cu", "Cu", "Cu", "Cu", "Cu", "Cu", "Cu", "Cu", "Cu", "Cu"], "cell": [[10.7304, 0.0, 0.0], [0.0, 10.7304, 0.0], [0.0, 0.0, 10.7304]], "positions": [[0.0, 0.0, 0.0], [0.0, 1.7884, 1.7884], [1.7884, 0.0, 1.7884], [1.7884, 1.7884, 0.0], [0.0, 0.0, 3.5768], [0.0, 1.7884, 5.3652], [1.7884, 0.0, 5.3652], [1.7884, 1.7884, 3.5768], [0.0, 0.0, 7.1536], [0.0, 1.7884, 8.942], [1.7884, 0.0, 8.942], [1.7884, 1.7884, 7.1536], [0.0, 3.5768, 0.0], [0.0, 5.3652, 1.7884], [1.7884, 3.5768, 1.7884], [1.7884, 5.3652, 0.0], [0.0, 3.5768, 3.5768], [0.0, 5.3652, 5.3652], [1.7884, 3.5768, 5.3652], [1.7884, 5.3652, 3.5768], [0.0, 3.5768, 7.1536], [0.0, 5.3652, 8.942], [1.7884, 3.5768, 8.942], [1.7884, 5.3652, 7.1536], [0.0, 7.1536, 0.0], [0.0, 8.942, 1.7884], [1.7884, 7.1536, 1.7884], [1.7884, 8.942, 0.0], [0.0, 7.1536, 3.5768], [0.0, 8.942, 5.3652], [1.7884, 7.1536, 5.3652], [1.7884, 8.942, 3.5768], [0.0, 7.1536, 7.1536], [0.0, 8.942, 8.942], [1.7884, 7.1536, 8.942], [1.7884, 8.942, 7.1536], [3.5768, 0.0, 0.0], [3.5768, 1.7884, 1.7884], [5.3652, 0.0, 1.7884], [5.3652, 1.7884, 0.0], [3.5768, 0.0, 3.5768], [3.5768, 1.7884, 5.3652], [5.3652, 0.0, 5.3652], [5.3652, 1.7884, 3.5768], [3.5768, 0.0, 7.1536], [3.5768, 1.7884, 8.942], [5.3652, 0.0, 8.942], [5.3652, 1.7884, 7.1536], [3.5768, 3.5768, 0.0], [3.5768, 5.3652, 1.7884], [5.3652, 3.5768, 1.7884], [5.3652, 5.3652, 0.0], [3.5768, 3.5768, 3.5768], [3.5768, 5.3652, 5.3652], [5.3652, 3.5768, 5.3652], [5.3652, 5.3652, 3.5768], [3.5768, 3.5768, 7.1536], [3.5768, 5.3652, 8.942], [5.3652, 3.5768, 8.942], [5.3652, 5.3652, 7.1536], [3.5768, 7.1536, 0.0], [3.5768, 8.942, 1.7884], [5.3652, 7.1536, 1.7884], [5.3652, 8.942, 0.0], [3.5768, 7.1536, 3.5768], [3.5768, 8.942, 5.3652], [5.3652, 7.1536, 5.3652], [5.3652, 8.942, 3.5768], [3.5768, 7.1536, 7.1536], [3.5768, 8.942, 8.942], [5.3652, 7.1536, 8.942], [5.3652, 8.942, 7.1536], [7.1536, 0.0, 0.0], [7.1536, 1.7884, 1.7884], [8.942, 0.0, 1.7884], [8.942, 1.7884, 0.0], [7.1536, 0.0, 3.5768], [7.1536, 1.7884, 5.3652], [8.942, 0.0, 5.3652], [8.942, 1.7884, 3.5768], [7.1536, 0.0, 7.1536], [7.1536, 1.7884, 8.942], [8.942, 0.0, 8.942], [8.942, 1.7884, 7.1536], [7.1536, 3.5768, 0.0], [7.1536, 5.3652, 1.7884], [8.942, 3.5768, 1.7884], [8.942, 5.3652, 0.0], [7.1536, 3.5768, 3.5768], [7.1536, 5.3652, 5.3652], [8.942, 3.5768, 5.3652], [8.942, 5.3652, 3.5768], [7.1536, 3.5768, 7.1536], [7.1536, 5.3652, 8.942], [8.942, 3.5768, 8.942], [8.942, 5.3652, 7.1536], [7.1536, 7.1536, 0.0], [7.1536, 8.942, 1.7884], [8.942, 7.1536, 1.7884], [8.942, 8.942, 0.0], [7.1536, 7.1536, 3.5768], [7.1536, 8.942, 5.3652], [8.942, 7.1536, 5.3652], [8.942, 8.942, 3.5768], [7.1536, 7.1536, 7.1536], [7.1536, 8.942, 8.942], [8.942, 7.1536, 8.942], [8.942, 8.942, 7.1536]]}, "relaxed_by_dft_angstrom": {"symbols": ["Cu", "Cu", "Cu", "Cu", "Cu", "Cu", "Cu", "Cu", "Cu", "Cu", "Cu", "Cu", "Cu", "Cu", "Cu", "Cu", "Cu", "Cu", "Cu", "Cu", "Cu", "Cu", "Cu", "Cu", "Cu", "Cu", "Cu", "Cu", "Cu", "Cu", "Cu", "Cu", "Cu", "Cu", "Cu", "Cu", "Cu", "Cu", "Cu", "Cu", "Cu", "Cu", "Cu", "Cu", "Cu", "Cu", "Cu", "Cu", "Cu", "Cu", "Cu", "Cu", "Cu", "Cu", "Cu", "Cu", "Cu", "Cu", "Cu", "Cu", "Cu", "Cu", "Cu", "Cu", "Cu", "Cu", "Cu", "Cu", "Cu", "Cu", "Cu", "Cu", "Cu", "Cu", "Cu", "Cu", "Cu", "Cu", "Cu", "Cu", "Cu", "Cu", "Cu", "Cu", "Cu", "Cu", "Cu", "Cu", "Cu", "Cu", "Cu", "Cu", "Cu", "Cu", "Cu", "Cu", "Cu", "Cu", "Cu", "Cu", "Cu", "Cu", "Cu", "Cu", "Cu", "Cu", "Cu", "Cu"], "cell": [[10.7304, 0.0, 0.0], [0.0, 10.7304, 0.0], [0.0, 0.0, 10.7304]], "positions": [[-0.0, -0.0, -0.0], [-0.0, 1.7884, 1.7884], [1.7884, -0.0, 1.7884], [1.7884, 1.7884, -0.0], [-0.0, -0.0, 3.5768], [-0.0, 1.7884, 5.3652], [1.7884, -0.0, 5.3652], [1.7884, 1.7884, 3.5768], [-0.0, -0.0, 7.1536], [-0.0, 1.7884, 8.942], [1.7884, -0.0, 8.942], [1.7884, 1.7884, 7.1536], [-0.0, 3.5768, -0.0], [-0.0, 5.3652, 1.7884], [1.7884, 3.5768, 1.7884], [1.7884, 5.3652, -0.0], [-0.0, 3.5768, 3.5768], [-0.0, 5.3652, 5.3652], [1.7884, 3.5768, 5.3652], [1.7884, 5.3652, 3.5768], [-0.0, 3.5768, 7.1536], [-0.0, 5.3652, 8.942], [1.7884, 3.5768, 8.942], [1.7884, 5.3652, 7.1536], [-0.0, 7.1536, -0.0], [-0.0, 8.942, 1.7884], [1.7884, 7.1536, 1.7884], [1.7884, 8.942, -0.0], [-0.0, 7.1536, 3.5768], [-0.0, 8.942, 5.3652], [1.7884, 7.1536, 5.3652], [1.7884, 8.942, 3.5768], [-0.0, 7.1536, 7.1536], [-0.0, 8.942, 8.942], [1.7884, 7.1536, 8.942], [1.7884, 8.942, 7.1536], [3.5768, -0.0, -0.0], [3.5768, 1.7884, 1.7884], [5.3652, -0.0, 1.7884], [5.3652, 1.7884, -0.0], [3.5768, -0.0, 3.5768], [3.5768, 1.7884, 5.3652], [5.3652, -0.0, 5.3652], [5.3652, 1.7884, 3.5768], [3.5768, -0.0, 7.1536], [3.5768, 1.7884, 8.942], [5.3652, -0.0, 8.942], [5.3652, 1.7884, 7.1536], [3.5768, 3.5768, -0.0], [3.5768, 5.3652, 1.7884], [5.3652, 3.5768, 1.7884], [5.3652, 5.3652, -0.0], [3.5768, 3.5768, 3.5768], [3.5768, 5.3652, 5.3652], [5.3652, 3.5768, 5.3652], [5.3652, 5.3652, 3.5768], [3.5768, 3.5768, 7.1536], [3.5768, 5.3652, 8.942], [5.3652, 3.5768, 8.942], [5.3652, 5.3652, 7.1536], [3.5768, 7.1536, -0.0], [3.5768, 8.942, 1.7884], [5.3652, 7.1536, 1.7884], [5.3652, 8.942, -0.0], [3.5768, 7.1536, 3.5768], [3.5768, 8.942, 5.3652], [5.3652, 7.1536, 5.3652], [5.3652, 8.942, 3.5768], [3.5768, 7.1536, 7.1536], [3.5768, 8.942, 8.942], [5.3652, 7.1536, 8.942], [5.3652, 8.942, 7.1536], [7.1536, -0.0, -0.0], [7.1536, 1.7884, 1.7884], [8.942, -0.0, 1.7884], [8.942, 1.7884, -0.0], [7.1536, -0.0, 3.5768], [7.1536, 1.7884, 5.3652], [8.942, -0.0, 5.3652], [8.942, 1.7884, 3.5768], [7.1536, -0.0, 7.1536], [7.1536, 1.7884, 8.942], [8.942, -0.0, 8.942], [8.942, 1.7884, 7.1536], [7.1536, 3.5768, -0.0], [7.1536, 5.3652, 1.7884], [8.942, 3.5768, 1.7884], [8.942, 5.3652, -0.0], [7.1536, 3.5768, 3.5768], [7.1536, 5.3652, 5.3652], [8.942, 3.5768, 5.3652], [8.942, 5.3652, 3.5768], [7.1536, 3.5768, 7.1536], [7.1536, 5.3652, 8.942], [8.942, 3.5768, 8.942], [8.942, 5.3652, 7.1536], [7.1536, 7.1536, -0.0], [7.1536, 8.942, 1.7884], [8.942, 7.1536, 1.7884], [8.942, 8.942, -0.0], [7.1536, 7.1536, 3.5768], [7.1536, 8.942, 5.3652], [8.942, 7.1536, 5.3652], [8.942, 8.942, 3.5768], [7.1536, 7.1536, 7.1536], [7.1536, 8.942, 8.942], [8.942, 7.1536, 8.942], [8.942, 8.942, 7.1536]]}}, {"cell": "grain with one Ru", "site": "in place of one Cu, 12 neighbours at 2.55 Å and the next at 3.58", "energy_from_the_grain_eV": 0.0, "dft_version": "0.2.0", "k_mesh": [6, 6, 6], "energy_eV": -715431.8083765473, "stress_GPa": [[-0.428, -0.0, 0.0], [-0.0, -0.428, -0.0], [0.0, -0.0, -0.428]], "total_site_moment_bohr_magnetons": -0.0, "start_made_by": "relaxation in the learned potential PET-OMat", "start_angstrom": {"symbols": ["Ru", "Cu", "Cu", "Cu", "Cu", "Cu", "Cu", "Cu", "Cu", "Cu", "Cu", "Cu", "Cu", "Cu", "Cu", "Cu", "Cu", "Cu", "Cu", "Cu", "Cu", "Cu", "Cu", "Cu", "Cu", "Cu", "Cu", "Cu", "Cu", "Cu", "Cu", "Cu", "Cu", "Cu", "Cu", "Cu", "Cu", "Cu", "Cu", "Cu", "Cu", "Cu", "Cu", "Cu", "Cu", "Cu", "Cu", "Cu", "Cu", "Cu", "Cu", "Cu", "Cu", "Cu", "Cu", "Cu", "Cu", "Cu", "Cu", "Cu", "Cu", "Cu", "Cu", "Cu", "Cu", "Cu", "Cu", "Cu", "Cu", "Cu", "Cu", "Cu", "Cu", "Cu", "Cu", "Cu", "Cu", "Cu", "Cu", "Cu", "Cu", "Cu", "Cu", "Cu", "Cu", "Cu", "Cu", "Cu", "Cu", "Cu", "Cu", "Cu", "Cu", "Cu", "Cu", "Cu", "Cu", "Cu", "Cu", "Cu", "Cu", "Cu", "Cu", "Cu", "Cu", "Cu", "Cu", "Cu"], "cell": [[10.7304, 0.0, 0.0], [0.0, 10.7304, 0.0], [0.0, 0.0, 10.7304]], "positions": [[0.001142, 0.002503, 0.005775], [0.001142, 1.808971, 1.812243], [1.80761, 0.002503, 1.812243], [1.80761, 1.808971, 0.005775], [0.001142, 0.002503, 3.585106], [0.001142, 1.792177, 5.370975], [1.790816, 0.002503, 5.370975], [1.793292, 1.794653, 3.589181], [0.001142, 0.002503, 7.156844], [0.001142, 1.808971, 8.929707], [1.80761, 0.002503, 8.929707], [1.793292, 1.794653, 7.152769], [0.001142, 3.581834, 0.005775], [0.001142, 5.367703, 1.795449], [1.793292, 3.58591, 1.797925], [1.790816, 5.367703, 0.005775], [0.001142, 3.583932, 3.587204], [0.001142, 5.367703, 5.370975], [1.791106, 3.58192, 5.370975], [1.791106, 5.367703, 3.585192], [0.001142, 3.583932, 7.154747], [0.001142, 5.367703, 8.946501], [1.793292, 3.58591, 8.944025], [1.791106, 5.367703, 7.156758], [0.001142, 7.153572, 0.005775], [0.001142, 8.926435, 1.812243], [1.793292, 7.149497, 1.797925], [1.80761, 8.926435, 0.005775], [0.001142, 7.151475, 3.587204], [0.001142, 8.943229, 5.370975], [1.791106, 7.153486, 5.370975], [1.793292, 8.940753, 3.589181], [0.001142, 7.151475, 7.154747], [0.001142, 8.926435, 8.929707], [1.793292, 7.149497, 8.944025], [1.793292, 8.940753, 7.152769], [3.580472, 0.002503, 0.005775], [3.584548, 1.794653, 1.797925], [5.366342, 0.002503, 1.795449], [5.366342, 1.792177, 0.005775], [3.58257, 0.002503, 3.587204], [3.580559, 1.792468, 5.370975], [5.366342, 0.002503, 5.370975], [5.366342, 1.792468, 3.585192], [3.58257, 0.002503, 7.154747], [3.584548, 1.794653, 8.944025], [5.366342, 0.002503, 8.946501], [5.366342, 1.792468, 7.156758], [3.58257, 3.583932, 0.005775], [3.580559, 5.367703, 1.79574], [5.366342, 3.58192, 1.79574], [5.366342, 5.367703, 0.005775], [3.580195, 3.581557, 3.584829], [3.579483, 5.367703, 5.370975], [5.366342, 3.580844, 5.370975], [5.366342, 5.367703, 3.584116], [3.580195, 3.581557, 7.157121], [3.580559, 5.367703, 8.94621], [5.366342, 3.58192, 8.94621], [5.366342, 5.367703, 7.157834], [3.58257, 7.151475, 0.005775], [3.584548, 8.940753, 1.797925], [5.366342, 7.153486, 1.79574], [5.366342, 8.943229, 0.005775], [3.580195, 7.153849, 3.584829], [3.580559, 8.942938, 5.370975], [5.366342, 7.154562, 5.370975], [5.366342, 8.942938, 3.585192], [3.580195, 7.153849, 7.157121], [3.584548, 8.940753, 8.944025], [5.366342, 7.153486, 8.94621], [5.366342, 8.942938, 7.156758], [7.152211, 0.002503, 0.005775], [7.148135, 1.794653, 1.797925], [8.925073, 0.002503, 1.812243], [8.925073, 1.808971, 0.005775], [7.150113, 0.002503, 3.587204], [7.152124, 1.792468, 5.370975], [8.941867, 0.002503, 5.370975], [8.939391, 1.794653, 3.589181], [7.150113, 0.002503, 7.154747], [7.148135, 1.794653, 8.944025], [8.925073, 0.002503, 8.929707], [8.939391, 1.794653, 7.152769], [7.150113, 3.583932, 0.005775], [7.152124, 5.367703, 1.79574], [8.939391, 3.58591, 1.797925], [8.941867, 5.367703, 0.005775], [7.152488, 3.581557, 3.584829], [7.153201, 5.367703, 5.370975], [8.941577, 3.58192, 5.370975], [8.941577, 5.367703, 3.585192], [7.152488, 3.581557, 7.157121], [7.152124, 5.367703, 8.94621], [8.939391, 3.58591, 8.944025], [8.941577, 5.367703, 7.156758], [7.150113, 7.151475, 0.005775], [7.148135, 8.940753, 1.797925], [8.939391, 7.149497, 1.797925], [8.925073, 8.926435, 0.005775], [7.152488, 7.153849, 3.584829], [7.152124, 8.942938, 5.370975], [8.941577, 7.153486, 5.370975], [8.939391, 8.940753, 3.589181], [7.152488, 7.153849, 7.157121], [7.148135, 8.940753, 8.944025], [8.939391, 7.149497, 8.944025], [8.939391, 8.940753, 7.152769]]}, "relaxed_by_dft_angstrom": {"symbols": ["Ru", "Cu", "Cu", "Cu", "Cu", "Cu", "Cu", "Cu", "Cu", "Cu", "Cu", "Cu", "Cu", "Cu", "Cu", "Cu", "Cu", "Cu", "Cu", "Cu", "Cu", "Cu", "Cu", "Cu", "Cu", "Cu", "Cu", "Cu", "Cu", "Cu", "Cu", "Cu", "Cu", "Cu", "Cu", "Cu", "Cu", "Cu", "Cu", "Cu", "Cu", "Cu", "Cu", "Cu", "Cu", "Cu", "Cu", "Cu", "Cu", "Cu", "Cu", "Cu", "Cu", "Cu", "Cu", "Cu", "Cu", "Cu", "Cu", "Cu", "Cu", "Cu", "Cu", "Cu", "Cu", "Cu", "Cu", "Cu", "Cu", "Cu", "Cu", "Cu", "Cu", "Cu", "Cu", "Cu", "Cu", "Cu", "Cu", "Cu", "Cu", "Cu", "Cu", "Cu", "Cu", "Cu", "Cu", "Cu", "Cu", "Cu", "Cu", "Cu", "Cu", "Cu", "Cu", "Cu", "Cu", "Cu", "Cu", "Cu", "Cu", "Cu", "Cu", "Cu", "Cu", "Cu", "Cu", "Cu"], "cell": [[10.7304, 0.0, 0.0], [0.0, 10.7304, 0.0], [0.0, 0.0, 10.7304]], "positions": [[0.001142, 0.002503, 0.005775], [0.001142, 1.808971, 1.812243], [1.80761, 0.002503, 1.812243], [1.80761, 1.808971, 0.005775], [0.001142, 0.002503, 3.585106], [0.001142, 1.792177, 5.370975], [1.790816, 0.002503, 5.370975], [1.793292, 1.794653, 3.589181], [0.001142, 0.002503, 7.156844], [0.001142, 1.808971, 8.929707], [1.80761, 0.002503, 8.929707], [1.793292, 1.794653, 7.152769], [0.001142, 3.581834, 0.005775], [0.001142, 5.367703, 1.795449], [1.793292, 3.585909, 1.797925], [1.790816, 5.367703, 0.005775], [0.001142, 3.583932, 3.587204], [0.001142, 5.367703, 5.370975], [1.791107, 3.58192, 5.370975], [1.791107, 5.367703, 3.585192], [0.001142, 3.583932, 7.154747], [0.001142, 5.367703, 8.946501], [1.793292, 3.585909, 8.944025], [1.791107, 5.367703, 7.156758], [0.001142, 7.153572, 0.005775], [0.001142, 8.926435, 1.812243], [1.793292, 7.149497, 1.797925], [1.80761, 8.926435, 0.005775], [0.001142, 7.151475, 3.587204], [0.001142, 8.943229, 5.370975], [1.791107, 7.153486, 5.370975], [1.793292, 8.940753, 3.589181], [0.001142, 7.151475, 7.154747], [0.001142, 8.926435, 8.929707], [1.793292, 7.149497, 8.944025], [1.793292, 8.940753, 7.152769], [3.580473, 0.002503, 0.005775], [3.584548, 1.794653, 1.797925], [5.366342, 0.002503, 1.795449], [5.366342, 1.792177, 0.005775], [3.58257, 0.002503, 3.587204], [3.580559, 1.792468, 5.370975], [5.366342, 0.002503, 5.370975], [5.366342, 1.792468, 3.585192], [3.58257, 0.002503, 7.154747], [3.584548, 1.794653, 8.944025], [5.366342, 0.002503, 8.946501], [5.366342, 1.792468, 7.156758], [3.58257, 3.583932, 0.005775], [3.580559, 5.367703, 1.79574], [5.366342, 3.58192, 1.79574], [5.366342, 5.367703, 0.005775], [3.580196, 3.581557, 3.584829], [3.579483, 5.367703, 5.370975], [5.366342, 3.580844, 5.370975], [5.366342, 5.367703, 3.584116], [3.580196, 3.581557, 7.157121], [3.580559, 5.367703, 8.94621], [5.366342, 3.58192, 8.94621], [5.366342, 5.367703, 7.157834], [3.58257, 7.151475, 0.005775], [3.584548, 8.940753, 1.797925], [5.366342, 7.153486, 1.79574], [5.366342, 8.943229, 0.005775], [3.580196, 7.153849, 3.584829], [3.580559, 8.942938, 5.370975], [5.366342, 7.154562, 5.370975], [5.366342, 8.942938, 3.585192], [3.580196, 7.153849, 7.157121], [3.584548, 8.940753, 8.944025], [5.366342, 7.153486, 8.94621], [5.366342, 8.942938, 7.156758], [7.152211, 0.002503, 0.005775], [7.148135, 1.794653, 1.797925], [8.925074, 0.002503, 1.812243], [8.925074, 1.808971, 0.005775], [7.150113, 0.002503, 3.587204], [7.152125, 1.792468, 5.370975], [8.941868, 0.002503, 5.370975], [8.939392, 1.794653, 3.589181], [7.150113, 0.002503, 7.154747], [7.148135, 1.794653, 8.944025], [8.925074, 0.002503, 8.929707], [8.939392, 1.794653, 7.152769], [7.150113, 3.583932, 0.005775], [7.152125, 5.367703, 1.79574], [8.939392, 3.585909, 1.797925], [8.941868, 5.367703, 0.005775], [7.152488, 3.581557, 3.584829], [7.153201, 5.367703, 5.370975], [8.941577, 3.58192, 5.370975], [8.941577, 5.367703, 3.585192], [7.152488, 3.581557, 7.157121], [7.152125, 5.367703, 8.94621], [8.939392, 3.585909, 8.944025], [8.941577, 5.367703, 7.156758], [7.150113, 7.151475, 0.005775], [7.148135, 8.940753, 1.797925], [8.939392, 7.149497, 1.797925], [8.925074, 8.926435, 0.005775], [7.152488, 7.153849, 3.584829], [7.152125, 8.942938, 5.370975], [8.941577, 7.153486, 5.370975], [8.939392, 8.940753, 3.589181], [7.152488, 7.153849, 7.157121], [7.148135, 8.940753, 8.944025], [8.939392, 7.149497, 8.944025], [8.939392, 8.940753, 7.152769]]}}, {"cell": "close-packed stack, pure, with no fault", "dft_version": "0.2.0", "k_mesh": [17, 17, 6], "energy_eV": -159149.63501118048, "stress_GPa": [[0.0188, -0.0, 0.0], [-0.0, 0.0188, -0.0], [0.0, -0.0, -0.026]], "total_site_moment_bohr_magnetons": 0.0, "start_made_by": "the ideal lattice", "start_angstrom": {"symbols": ["Cu", "Cu", "Cu", "Cu", "Cu", "Cu", "Cu", "Cu", "Cu", "Cu", "Cu", "Cu", "Cu", "Cu", "Cu", "Cu", "Cu", "Cu", "Cu", "Cu", "Cu", "Cu", "Cu", "Cu"], "cell": [[5.058642, -0.0, 0.0], [2.529321, 4.380912, 0.0], [0.0, -0.0, 12.391091]], "positions": [[0.0, 0.0, 0.0], [1.26466, 2.190456, 0.0], [2.529321, -0.0, 0.0], [3.793981, 2.190456, 0.0], [1.26466, 0.730152, 2.065182], [2.529321, 2.920608, 2.065182], [3.793981, 0.730152, 2.065182], [5.058642, 2.920608, 2.065182], [2.529321, 1.460304, 4.130364], [3.793981, 3.65076, 4.130364], [5.058642, 1.460304, 4.130364], [6.323302, 3.65076, 4.130364], [3.793981, 2.190456, 6.195546], [2.529321, -0.0, 6.195546], [1.26466, 2.190456, 6.195546], [0.0, -0.0, 6.195546], [5.058642, 2.920608, 8.260728], [3.793981, 0.730152, 8.260728], [2.529321, 2.920608, 8.260728], [1.26466, 0.730152, 8.260728], [6.323302, 3.65076, 10.32591], [5.058642, 1.460304, 10.32591], [3.793981, 3.65076, 10.32591], [2.529321, 1.460304, 10.32591]]}, "relaxed_by_dft_angstrom": {"symbols": ["Cu", "Cu", "Cu", "Cu", "Cu", "Cu", "Cu", "Cu", "Cu", "Cu", "Cu", "Cu", "Cu", "Cu", "Cu", "Cu", "Cu", "Cu", "Cu", "Cu", "Cu", "Cu", "Cu", "Cu"], "cell": [[5.058642, 0.0, 0.0], [2.529321, 4.380912, 0.0], [0.0, 0.0, 12.391091]], "positions": [[-0.0, -0.0, 0.0], [1.26466, 2.190456, 0.0], [2.529321, -0.0, 0.0], [3.793981, 2.190456, 0.0], [1.26466, 0.730152, 2.065182], [2.529321, 2.920608, 2.065182], [3.793981, 0.730152, 2.065182], [5.058642, 2.920608, 2.065182], [2.529321, 1.460304, 4.130364], [3.793981, 3.65076, 4.130364], [5.058642, 1.460304, 4.130364], [6.323302, 3.65076, 4.130364], [3.793981, 2.190456, 6.195546], [2.529321, -0.0, 6.195546], [1.26466, 2.190456, 6.195546], [-0.0, -0.0, 6.195546], [5.058642, 2.920608, 8.260728], [3.793981, 0.730152, 8.260728], [2.529321, 2.920608, 8.260728], [1.26466, 0.730152, 8.260728], [6.323302, 3.65076, 10.32591], [5.058642, 1.460304, 10.32591], [3.793981, 3.65076, 10.32591], [2.529321, 1.460304, 10.32591]]}}, {"cell": "close-packed stack, pure, with a fault", "dft_version": "0.2.0", "k_mesh": [17, 17, 6], "energy_eV": -159149.56436518327, "stress_GPa": [[0.0863, -0.001, 0.0045], [-0.001, 0.0851, -0.0026], [0.0045, -0.0026, -0.3107]], "total_site_moment_bohr_magnetons": 0.0, "start_made_by": "the ideal lattice", "start_angstrom": {"symbols": ["Cu", "Cu", "Cu", "Cu", "Cu", "Cu", "Cu", "Cu", "Cu", "Cu", "Cu", "Cu", "Cu", "Cu", "Cu", "Cu", "Cu", "Cu", "Cu", "Cu", "Cu", "Cu", "Cu", "Cu"], "cell": [[5.058642, -0.0, 0.0], [2.529321, 4.380912, 0.0], [-1.26466, 0.730152, 12.391091]], "positions": [[0.0, 0.0, 0.0], [1.26466, 2.190456, 0.0], [2.529321, -0.0, 0.0], [3.793981, 2.190456, 0.0], [1.26466, 0.730152, 2.065182], [2.529321, 2.920608, 2.065182], [3.793981, 0.730152, 2.065182], [5.058642, 2.920608, 2.065182], [2.529321, 1.460304, 4.130364], [3.793981, 3.65076, 4.130364], [5.058642, 1.460304, 4.130364], [6.323302, 3.65076, 4.130364], [3.793981, 2.190456, 6.195546], [5.058642, 4.380912, 6.195546], [1.26466, 2.190456, 6.195546], [2.529321, 4.380912, 6.195546], [5.058642, 2.920608, 8.260728], [3.793981, 0.730152, 8.260728], [2.529321, 2.920608, 8.260728], [1.26466, 0.730152, 8.260728], [1.26466, 3.65076, 10.32591], [0.0, 1.460304, 10.32591], [3.793981, 3.65076, 10.32591], [2.529321, 1.460304, 10.32591]]}, "relaxed_by_dft_angstrom": {"symbols": ["Cu", "Cu", "Cu", "Cu", "Cu", "Cu", "Cu", "Cu", "Cu", "Cu", "Cu", "Cu", "Cu", "Cu", "Cu", "Cu", "Cu", "Cu", "Cu", "Cu", "Cu", "Cu", "Cu", "Cu"], "cell": [[5.058642, 0.0, 0.0], [2.529321, 4.380912, 0.0], [-1.26466, 0.730152, 12.391091]], "positions": [[2.9e-05, -1.7e-05, 0.003569], [1.264689, 2.190439, 0.003569], [2.52935, -1.7e-05, 0.003569], [3.79401, 2.190439, 0.003569], [1.264682, 0.730139, 2.069665], [2.529342, 2.920595, 2.069665], [3.794003, 0.730139, 2.069665], [5.058663, 2.920595, 2.069665], [2.52933, 1.460299, 4.131481], [3.793991, 3.650755, 4.131481], [5.058651, 1.460299, 4.131481], [6.323312, 3.650755, 4.131481], [3.793972, 2.190461, 6.194429], [5.058632, 4.380917, 6.194429], [1.264651, 2.190461, 6.194429], [2.529311, 4.380917, 6.194429], [5.05862, 2.920621, 8.256245], [3.79396, 0.730165, 8.256245], [2.529299, 2.920621, 8.256245], [1.264639, 0.730165, 8.256245], [1.264631, 3.650777, 10.322341], [-2.9e-05, 1.460321, 10.322341], [3.793952, 3.650777, 10.322341], [2.529292, 1.460321, 10.322341]]}}, {"cell": "close-packed stack, one Ru, with no fault", "dft_version": "0.2.0", "k_mesh": [17, 17, 6], "energy_eV": -158408.01839532395, "stress_GPa": [[-0.2842, 0.0, 0.0], [0.0, -0.2842, 0.0], [0.0, 0.0, 0.1777]], "total_site_moment_bohr_magnetons": 0.0, "start_made_by": "the ideal lattice", "start_angstrom": {"symbols": ["Ru", "Cu", "Cu", "Cu", "Cu", "Cu", "Cu", "Cu", "Cu", "Cu", "Cu", "Cu", "Cu", "Cu", "Cu", "Cu", "Cu", "Cu", "Cu", "Cu", "Cu", "Cu", "Cu", "Cu"], "cell": [[5.077027, -0.0, 0.0], [2.538513, 4.396834, 0.0], [0.0, 0.0, 12.436125]], "positions": [[0.0, 0.0, 0.0], [1.269257, 2.198417, 0.0], [2.538513, -0.0, 0.0], [3.80777, 2.198417, 0.0], [1.269257, 0.732806, 2.072687], [2.538513, 2.931223, 2.072687], [3.80777, 0.732806, 2.072687], [5.077027, 2.931223, 2.072687], [2.538513, 1.465611, 4.145375], [3.80777, 3.664028, 4.145375], [5.077027, 1.465611, 4.145375], [6.346283, 3.664028, 4.145375], [3.80777, 2.198417, 6.218062], [2.538513, 0.0, 6.218062], [1.269257, 2.198417, 6.218062], [-0.0, 0.0, 6.218062], [5.077027, 2.931223, 8.29075], [3.80777, 0.732806, 8.29075], [2.538513, 2.931223, 8.29075], [1.269257, 0.732806, 8.29075], [6.346283, 3.664028, 10.363437], [5.077027, 1.465611, 10.363437], [3.80777, 3.664028, 10.363437], [2.538513, 1.465611, 10.363437]]}, "relaxed_by_dft_angstrom": {"symbols": ["Ru", "Cu", "Cu", "Cu", "Cu", "Cu", "Cu", "Cu", "Cu", "Cu", "Cu", "Cu", "Cu", "Cu", "Cu", "Cu", "Cu", "Cu", "Cu", "Cu", "Cu", "Cu", "Cu", "Cu"], "cell": [[5.077027, 0.0, 0.0], [2.538513, 4.396834, 0.0], [0.0, 0.0, 12.436125]], "positions": [[-0.0, 0.0, -0.0], [1.269256, 2.198417, -0.0], [2.538514, 0.0, -0.0], [3.80777, 2.198417, -0.0], [1.275896, 0.736639, 2.101077], [2.538513, 2.923556, 2.101077], [3.801131, 0.736639, 2.101077], [5.077027, 2.931223, 2.075188], [2.538513, 1.465611, 4.16317], [3.810577, 3.662408, 4.152488], [5.077027, 1.468853, 4.152488], [6.343476, 3.662408, 4.152488], [3.80777, 2.198417, 6.218062], [2.538514, 0.0, 6.218062], [1.269256, 2.198417, 6.218062], [-0.0, 0.0, 6.218062], [5.077027, 2.931223, 8.272955], [3.804963, 0.734426, 8.283636], [2.538513, 2.927981, 8.283636], [1.272064, 0.734426, 8.283636], [6.339644, 3.660195, 10.335047], [5.077027, 1.473278, 10.335047], [3.814409, 3.660195, 10.335047], [2.538513, 1.465611, 10.360937]]}}, {"cell": "close-packed stack, one Ru in layer 1 from a fault", "dft_version": "0.2.0", "k_mesh": [17, 17, 6], "energy_eV": -158407.91034905755, "stress_GPa": [[-0.3287, 0.0059, -0.2218], [0.0059, -0.3219, 0.128], [-0.2218, 0.128, 0.0718]], "total_site_moment_bohr_magnetons": 0.0, "start_made_by": "the ideal lattice", "start_angstrom": {"symbols": ["Ru", "Cu", "Cu", "Cu", "Cu", "Cu", "Cu", "Cu", "Cu", "Cu", "Cu", "Cu", "Cu", "Cu", "Cu", "Cu", "Cu", "Cu", "Cu", "Cu", "Cu", "Cu", "Cu", "Cu"], "cell": [[5.077027, -0.0, 0.0], [2.538513, 4.396834, 0.0], [-1.269257, 0.732806, 12.436125]], "positions": [[0.0, 0.0, 0.0], [1.269257, 2.198417, 0.0], [2.538513, -0.0, 0.0], [3.80777, 2.198417, 0.0], [1.269257, 0.732806, 2.072687], [2.538513, 2.931223, 2.072687], [3.80777, 0.732806, 2.072687], [5.077027, 2.931223, 2.072687], [2.538513, 1.465611, 4.145375], [3.80777, 3.664028, 4.145375], [5.077027, 1.465611, 4.145375], [6.346283, 3.664028, 4.145375], [3.80777, 2.198417, 6.218062], [5.077027, 4.396834, 6.218062], [1.269257, 2.198417, 6.218062], [2.538513, 4.396834, 6.218062], [5.077027, 2.931223, 8.29075], [3.80777, 0.732806, 8.29075], [2.538513, 2.931223, 8.29075], [1.269257, 0.732806, 8.29075], [1.269257, 3.664028, 10.363437], [-0.0, 1.465611, 10.363437], [3.80777, 3.664028, 10.363437], [2.538513, 1.465611, 10.363437]]}, "relaxed_by_dft_angstrom": {"symbols": ["Ru", "Cu", "Cu", "Cu", "Cu", "Cu", "Cu", "Cu", "Cu", "Cu", "Cu", "Cu", "Cu", "Cu", "Cu", "Cu", "Cu", "Cu", "Cu", "Cu", "Cu", "Cu", "Cu", "Cu"], "cell": [[5.077027, 0.0, 0.0], [2.538513, 4.396834, 0.0], [-1.269257, 0.732806, 12.436125]], "positions": [[-2e-06, 1e-06, 0.008278], [1.28282, 2.190586, 0.003065], [2.538608, 0.016086, 0.000513], [3.793886, 2.190292, 0.000513], [1.273641, 0.737886, 2.109708], [2.536306, 2.924885, 2.109708], [3.797738, 0.738598, 2.108192], [5.073735, 2.933123, 2.063735], [2.537023, 1.466472, 4.169009], [3.811538, 3.661853, 4.158297], [5.075231, 1.472302, 4.150282], [6.339591, 3.662238, 4.150282], [3.81001, 2.196174, 6.220399], [5.080089, 4.396016, 6.220399], [1.266937, 2.199756, 6.214876], [2.536114, 4.398219, 6.209667], [5.077721, 2.930822, 8.277456], [3.810673, 0.73113, 8.279968], [2.540229, 2.931394, 8.272222], [1.269966, 0.731234, 8.272222], [1.271712, 3.65783, 10.332442], [0.006595, 1.466584, 10.332442], [3.810454, 3.662479, 10.368477], [2.537759, 1.466047, 10.329092]]}}, {"cell": "close-packed stack, one Ru in layer 2 from a fault", "dft_version": "0.2.0", "k_mesh": [17, 17, 6], "energy_eV": -158407.90455283705, "stress_GPa": [[-0.2567, -0.0499, -0.2495], [-0.0499, -0.3143, 0.1441], [-0.2495, 0.1441, 0.0311]], "total_site_moment_bohr_magnetons": 0.0, "start_made_by": "the ideal lattice", "start_angstrom": {"symbols": ["Cu", "Cu", "Cu", "Cu", "Ru", "Cu", "Cu", "Cu", "Cu", "Cu", "Cu", "Cu", "Cu", "Cu", "Cu", "Cu", "Cu", "Cu", "Cu", "Cu", "Cu", "Cu", "Cu", "Cu"], "cell": [[5.077027, -0.0, 0.0], [2.538513, 4.396834, 0.0], [-1.269257, 0.732806, 12.436125]], "positions": [[0.0, 0.0, 0.0], [1.269257, 2.198417, 0.0], [2.538513, -0.0, 0.0], [3.80777, 2.198417, 0.0], [1.269257, 0.732806, 2.072687], [2.538513, 2.931223, 2.072687], [3.80777, 0.732806, 2.072687], [5.077027, 2.931223, 2.072687], [2.538513, 1.465611, 4.145375], [3.80777, 3.664028, 4.145375], [5.077027, 1.465611, 4.145375], [6.346283, 3.664028, 4.145375], [3.80777, 2.198417, 6.218062], [5.077027, 4.396834, 6.218062], [1.269257, 2.198417, 6.218062], [2.538513, 4.396834, 6.218062], [5.077027, 2.931223, 8.29075], [3.80777, 0.732806, 8.29075], [2.538513, 2.931223, 8.29075], [1.269257, 0.732806, 8.29075], [1.269257, 3.664028, 10.363437], [-0.0, 1.465611, 10.363437], [3.80777, 3.664028, 10.363437], [2.538513, 1.465611, 10.363437]]}, "relaxed_by_dft_angstrom": {"symbols": ["Cu", "Cu", "Cu", "Cu", "Ru", "Cu", "Cu", "Cu", "Cu", "Cu", "Cu", "Cu", "Cu", "Cu", "Cu", "Cu", "Cu", "Cu", "Cu", "Cu", "Cu", "Cu", "Cu", "Cu"], "cell": [[5.077027, 0.0, 0.0], [2.538513, 4.396834, 0.0], [-1.269257, 0.732806, 12.436125]], "positions": [[-0.003234, -0.002372, -0.023551], [1.269694, 2.202403, -0.023551], [2.545124, -0.003817, -0.02346], [3.809551, 2.197389, -0.002846], [1.268543, 0.733218, 2.081674], [2.537942, 2.931552, 2.075348], [3.807014, 0.733767, 2.07545], [5.075815, 2.931397, 2.07545], [2.542646, 1.470895, 4.177274], [3.80526, 3.657808, 4.177274], [5.065727, 1.472135, 4.177447], [6.342267, 3.666347, 4.14701], [3.80503, 2.199999, 6.236497], [5.079679, 4.395302, 6.230868], [1.269285, 2.203357, 6.220712], [2.53425, 4.39434, 6.220712], [5.080009, 2.927054, 8.285286], [3.812872, 0.732307, 8.285286], [2.537354, 2.931892, 8.291504], [1.266967, 0.734128, 8.279498], [1.271008, 3.663017, 10.349323], [0.003497, 1.463592, 10.35471], [3.810977, 3.662897, 10.346665], [2.541097, 1.4634, 10.346665]]}}, {"cell": "close-packed stack, one Ru in layer 3 from a fault", "dft_version": "0.2.0", "k_mesh": [17, 17, 6], "energy_eV": -158407.92083695205, "stress_GPa": [[-0.2799, -0.0562, -0.2543], [-0.0562, -0.3448, 0.1468], [-0.2543, 0.1468, 0.1161]], "total_site_moment_bohr_magnetons": 0.0, "start_made_by": "the ideal lattice", "start_angstrom": {"symbols": ["Cu", "Cu", "Cu", "Cu", "Cu", "Cu", "Cu", "Cu", "Ru", "Cu", "Cu", "Cu", "Cu", "Cu", "Cu", "Cu", "Cu", "Cu", "Cu", "Cu", "Cu", "Cu", "Cu", "Cu"], "cell": [[5.077027, -0.0, 0.0], [2.538513, 4.396834, 0.0], [-1.269257, 0.732806, 12.436125]], "positions": [[0.0, 0.0, 0.0], [1.269257, 2.198417, 0.0], [2.538513, -0.0, 0.0], [3.80777, 2.198417, 0.0], [1.269257, 0.732806, 2.072687], [2.538513, 2.931223, 2.072687], [3.80777, 0.732806, 2.072687], [5.077027, 2.931223, 2.072687], [2.538513, 1.465611, 4.145375], [3.80777, 3.664028, 4.145375], [5.077027, 1.465611, 4.145375], [6.346283, 3.664028, 4.145375], [3.80777, 2.198417, 6.218062], [5.077027, 4.396834, 6.218062], [1.269257, 2.198417, 6.218062], [2.538513, 4.396834, 6.218062], [5.077027, 2.931223, 8.29075], [3.80777, 0.732806, 8.29075], [2.538513, 2.931223, 8.29075], [1.269257, 0.732806, 8.29075], [1.269257, 3.664028, 10.363437], [-0.0, 1.465611, 10.363437], [3.80777, 3.664028, 10.363437], [2.538513, 1.465611, 10.363437]]}, "relaxed_by_dft_angstrom": {"symbols": ["Cu", "Cu", "Cu", "Cu", "Cu", "Cu", "Cu", "Cu", "Ru", "Cu", "Cu", "Cu", "Cu", "Cu", "Cu", "Cu", "Cu", "Cu", "Cu", "Cu", "Cu", "Cu", "Cu", "Cu"], "cell": [[5.077027, 0.0, 0.0], [2.538513, 4.396834, 0.0], [-1.269257, 0.732806, 12.436125]], "positions": [[0.001048, -0.000605, -0.013351], [1.266559, 2.199974, -0.008153], [2.538695, -0.003472, -0.001732], [3.810868, 2.199995, -0.001732], [1.264951, 0.728968, 2.049126], [2.539684, 2.936871, 2.049126], [3.816289, 0.727887, 2.048374], [5.079459, 2.929819, 2.075498], [2.538256, 1.46576, 4.146745], [3.807402, 3.664241, 4.146767], [5.076676, 1.465814, 4.146355], [6.345933, 3.664231, 4.146355], [3.811627, 2.20264, 6.245902], [5.075298, 4.391382, 6.245902], [1.259334, 2.204146, 6.245189], [2.534957, 4.398887, 6.218178], [5.075321, 2.932208, 8.303601], [3.810883, 0.731009, 8.301156], [2.538626, 2.935327, 8.289327], [1.265759, 0.730656, 8.289327], [1.272164, 3.659235, 10.36119], [0.005605, 1.46549, 10.36119], [3.807069, 3.664433, 10.360245], [2.535913, 1.467113, 10.356661]]}}], "run_times": ["r²SCAN equation of state in the DFT code (1 atoms): 16 s on 16 vCPUs (Intel Xeon).", "vibrations with the learned potential PET-OMat (108 atoms): 66 s on 16 vCPUs (Intel Xeon).", "search for sites, and vibrations, with the learned potential PET-OMat (108 atoms): 82 s on 16 vCPUs (Intel Xeon).", "r²SCAN relaxation, 3 runs (24 to 108 atoms): 39 to 701 s each on 16 vCPUs (AMD EPYC).", "r²SCAN relaxation, 5 runs (24 atoms): 69 to 2,138 s each on 60 vCPUs (AMD EPYC, Intel Xeon).", "search for states of lower symmetry with the learned potential PET-OMat (24 atoms): 20 s on 16 vCPUs (Intel Xeon)."]}